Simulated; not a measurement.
{"formula": "CoF3", "space_group": "P4/mbm", "property": "lattice thermal conductivity", "of": {"temperature_K": 300}, "method": {"name": "harmonic phonons by finite displacements in r²SCAN+U", "program": "Our DFT code for the forces and phonopy 4.13 for the interpolation, with our own scripts for the force constants and sums", "known_error": "In our tests of r²SCAN, 11 of 136 crystals with a measured structure had an imaginary mode, and in 7 crystals whose lowest mode was at 20i to 73i cm⁻¹, VASP's lay within 9 cm⁻¹ of it."}, "notes": ["The remaining notes are on the crystal's structure and ground state.", "In our tests on five chlorides and bromides, the gap in r²SCAN with a U was up to 1.5 eV too narrow. We have tested no fluoride, whose gap may be several eV too narrow.", "r²SCAN+U can choose the wrong magnetic order, or give one to a crystal that really has none."], "caution": "Some of these results are doubtful; see the notes after them.", "values": {"conductivity_W_per_m_K": null}, "structure": {"cell": {"a": 5.371, "c": 3.83}, "sites": [["Co", "2c", 0, 0.5, 0.5], ["F", "2d", 0, 0.5, 0], ["F", "4h", 0.2424, 0.7424, 0.5]], "relaxed_in": "r²SCAN+U (U = 2.3 eV on Co)", "starting_structure": "a calculated one from the Materials Project"}, "ground_state": {"method": "r²SCAN+U", "program": "our DFT code", "energy_above_hull_meV_per_atom": 18, "magnetic_order": "antiferromagnetic"}, "notes_on_the_results": {"notes": ["No conductivity was calculated, since the Boltzmann equation needs every phonon to be real.", "There are imaginary modes at 4 of the 9 wavevectors that were calculated. The lowest calculated mode is 61i cm⁻¹ at Z. It has 100% of its kinetic energy on F. F moves furthest. So the crystal would distort at 0 K, unless zero-point motion prevents it. Heat can make such a structure stable, which harmonic phonons can't show.", "The remaining notes are on the crystal's structure and ground state.", "The crystal lies 18 meV per atom above another structure of this formula, in space group C2/c."]}, "run_times": {"this_property": ["Our DFT code, r²SCAN+U single point (16 atoms, 64 k-points, spin-polarised): 11 s on 4 vCPUs (AMD EPYC).", "Our DFT code, r²SCAN+U single point, 28 runs (spin-polarised): from 10 s (16 atoms, 64 k-points) to 2.2 min (32 atoms, 32 k-points) on 16 vCPUs, summing to 20 min.", "Our DFT code, PBEsol+U single point, 4 runs (16 atoms, 36 k-points, spin-polarised): from 4 s to 15 s (both of those: light settings) on 4 vCPUs, summing to 43 s.", "Our DFT code, PBEsol+U search for the lowest filling of the orbitals, 2 runs (16 atoms, 18 k-points, spin-polarised, light settings): 7 to 55 s each on 4 vCPUs (Intel Xeon).", "Our DFT code, PBEsol+U relaxation (16 atoms, 36 k-points, spin-polarised, 7 steps): 10 s on 4 vCPUs (AMD EPYC).", "Our DFT code, PBEsol+U relaxation (16 atoms, 245 k-points, spin-polarised, 2 steps): 14 s on 16 vCPUs (Intel Xeon).", "Our DFT code, PBEsol+U single point with band energies (16 atoms, 245 k-points, bands at 40 k-points, spin-polarised): 8 s on 16 vCPUs (AMD EPYC).", "Our DFT code, PBEsol+U single point with band energies (16 atoms, 245 k-points, bands at 19 k-points, spin-polarised): 10 s on 4 vCPUs (AMD EPYC).", "Our DFT code, PBEsol+U DFPT permittivity and Born charges with their ground state (16 atoms, 64 k-points, further k-points of its own for the field's response, spin-polarised): 42 s on 16 vCPUs (AMD EPYC).", "phonopy, phonon spectrum and thermal properties from given force constants (8 atoms): 2 s on 4 vCPUs (AMD EPYC).", "phonopy, phonon density of states from given force constants (8 atoms): 2 s on 4 vCPUs (AMD EPYC).", "Together these used 5.7 vCPU-hours."]}}